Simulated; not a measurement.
{"formula": "Cs2HgSn3Se8", "space_group": "P2_12_12_1", "property": "relaxed structure and ground state", "method": {"name": "optB86b-vdW", "program": "VASP 6.6.1", "in_general": "The crystal is relaxed with density functional theory in VASP, a plane-wave PAW code, using optB86b-vdW, a nonlocal van der Waals functional, with spin. DFT starts from a learned potential's guess (PET-MAD or PET-OMat) where that lies near the starting structure, and from the starting structure too where the guess goes far. A few collinear magnetic orders are tried wherever a moment survives, and the relaxation keeps the starting symmetry unless such an order lowers it. All this is at 0 K, for perfectly ordered crystals, without zero-point energy, spin–orbit coupling or a Hubbard U. VASP gives the energies, forces and stresses, and our own optimiser moves the atoms and the cell, with the stress corrected for the finite cutoff."}, "values": {"volume_Å3_per_atom": 33.22, "density_g_per_cm3": 5.19, "formation_energy_eV_per_atom": -0.6, "band_gap_eV": 0.86, "least_direct_gap_eV": 0.86, "magnetic_order": "none"}, "structure": {"cell": {"a": 7.972, "b": 12.567, "c": 18.571}, "sites": [["Cs", "4a", 0.238, 0.1833, 0.1586], ["Cs", "4a", 0.2487, 0.1159, 0.5476], ["Hg", "4a", 0.0151, 0.9967, 0.346], ["Sn", "4a", 0.008, 0.4791, 0.6534], ["Sn", "4a", 0.2324, 0.4203, 0.9833], ["Sn", "4a", 0.2414, 0.4391, 0.3243], ["Se", "4a", 0.0095, 0.1214, 0.9497], ["Se", "4a", 0.0186, 0.112, 0.738], ["Se", "4a", 0.0289, 0.8707, 0.2277], ["Se", "4a", 0.039, 0.8624, 0.4588], ["Se", "4a", 0.2357, 0.6376, 0.1611], ["Se", "4a", 0.2335, 0.6241, 0.9577], ["Se", "4a", 0.2408, 0.855, 0.8515], ["Se", "4a", 0.2459, 0.643, 0.3507]], "relaxed_in": "optB86b-vdW", "starting_structure": "a measured one from the Crystallography Open Database", "before_relaxation": {"space_group": "P2_12_12_1", "cell": {"a": 7.92, "b": 12.666, "c": 18.538}, "sites": [["Cs", "4a", 0.2402, 0.1832, 0.1584], ["Cs", "4a", 0.2488, 0.1242, 0.5498], ["Hg", "4a", 0.0189, 0.9973, 0.3472], ["Sn", "4a", 0.01, 0.4798, 0.6531], ["Sn", "4a", 0.2326, 0.4255, 0.9847], ["Sn", "4a", 0.2382, 0.4464, 0.3223], ["Se", "4a", 0.0059, 0.1164, 0.9496], ["Se", "4a", 0.0127, 0.1059, 0.7381], ["Se", "4a", 0.027, 0.8781, 0.2291], ["Se", "4a", 0.0354, 0.8682, 0.4592], ["Se", "4a", 0.2345, 0.6315, 0.1593], ["Se", "4a", 0.2362, 0.6218, 0.9526], ["Se", "4a", 0.2376, 0.8602, 0.8518], ["Se", "4a", 0.2431, 0.6429, 0.3557]]}}, "measured": ["Measured at an unlisted temperature: a = 7.920 Å, b = 12.666 Å and c = 18.538 Å (Morris et al., Chemistry of Materials, 2013; COD 4001815). The relaxed volume is 0.1% larger. In the measured cell, the relaxed fractional coordinates put every atom within 0.12 Å of its measured place."], "notes_on_the_results": {"notes": ["Relaxed Cs₂HgSn₃Se₈: space group P2_12_12_1, 56 atoms in the primitive cell, 33.22 Å³ per atom, 5.19 g/cm³", "Neighbours: Cs1 has 11 Se at 3.62 to 4.46 Å, 1 Cs at 4.29 Å, 4 Sn at 4.41 to 4.70 Å and 2 Hg at 4.43 and 4.56 Å [1 more Se at 5.08 Å]. Cs2 has 9 Se at 3.66 to 4.13 Å. Hg has 4 Se (1 at 2.67, 2 at 2.70 and 1 at 2.71 Å) [HgSe₄ tetrahedron, angles 95 to 120°]. Sn1, Sn2 and Sn3 have 4 Se at 2.51 to 2.63 Å [SnSe₄ tetrahedron, angles 97 to 119°]. Se1, Se2 and Se6 have 2 Sn at 2.58 to 2.63 Å (83 to 100° apart) and 3 Cs at 3.67 to 4.44 Å. Se3 has 1 Sn at 2.51 Å, 1 Hg at 2.71 Å (Sn–Se–Hg 94°) and 3 Cs (1 at 3.79, 1 at 3.81 and 1 at 4.46 Å). Se4 has 1 Sn at 2.52 Å, 1 Hg at 2.70 Å (Sn–Se–Hg 95°) and 3 Cs (1 at 3.83, 1 at 3.96 and 1 at 4.16 Å). Se5 has 1 Sn at 2.52 Å, 1 Hg at 2.67 Å (Sn–Se–Hg 103°) and 1 Cs at 3.75 Å. Se7 has 1 Sn at 2.52 Å, 1 Hg at 2.70 Å (Sn–Se–Hg 98°) and 2 Cs at 3.62 and 3.66 Å. Se8 has 2 Sn at 2.60 and 2.61 Å (83° apart) and 2 Cs at 3.89 and 4.15 Å. The shortest Sn–Sn distance is 3.45 Å and Hg–Sn 3.83 Å.", "Formation energy: −0.600 eV per atom, from bcc Cs (space group Im-3m), β-Hg (space group I4/mmm; optB86b-vdW puts this form 20 meV per atom lower than α-Hg), white Sn (space group I4_1/amd; optB86b-vdW puts this form 23 meV per atom lower than grey Sn) and trigonal Se (space group P3_121).", "Magnetism: no moments survive from a start with parallel spins.", "Band gap (optB86b-vdW): 0.86 eV, direct, at Γ. The valence bands are as high at a point near k = (0, 0.33, 0), to within 0.01 eV. Here k is in the reciprocal axes of the conventional cell."]}, "run_times": {"this_calculation": ["The learned potential PET-MAD, first guess at the structure, which DFT may not use (56 atoms): 12 s on 4 vCPUs (AMD EPYC).", "VASP, optB86b-vdW single point, 3 runs (56 atoms): from 17 min (12 k-points) to 34 min (16 k-points) on 32 vCPUs, summing to 69 min.", "The learned potential PET-OMat, finite-difference Hessian to precondition DFT's relaxation, 2 runs (56 atoms): 18 to 20 s each on 4 vCPUs (AMD EPYC).", "VASP, optB86b-vdW relaxation, 2 runs (56 atoms): 43 min (6 k-points, 3 steps) and 81 min (4 k-points, 7 steps) on 32 vCPUs (AMD EPYC).", "VASP, optB86b-vdW single point with band energies (56 atoms, 12 k-points, bands at 50 k-points): 1.7 h on 32 vCPUs (AMD EPYC).", "Together these used 158 vCPU-hours."]}}